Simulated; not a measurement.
{"formula": "Cs2CuNbSe4", "space_group": "Fddd", "property": "relaxed structure and ground state", "method": {"name": "MS2", "program": "VASP 6.6.1", "in_general": "The crystal is relaxed with density functional theory in VASP, a plane-wave PAW code, using MS2, a meta-GGA functional, with spin. DFT starts from a learned potential's guess (PET-MAD or PET-OMat) where that lies near the starting structure, and from the starting structure too where the guess goes far. A few collinear magnetic orders are tried wherever a moment survives, and the relaxation keeps the starting symmetry unless such an order lowers it. All this is at 0 K, for perfectly ordered crystals, without zero-point energy, spin–orbit coupling, a Hubbard U or long-range dispersion forces. VASP gives the energies, forces and stresses, and our own optimiser moves the atoms and the cell, with the stress corrected for the finite cutoff. In our tests, runs on one structure settled in states up to 0.17 eV per atom apart, and volumes were up to 8% too small."}, "values": {"volume_Å3_per_atom": 34.19, "density_g_per_cm3": 4.48, "formation_energy_eV_per_atom": -1.025, "band_gap_eV": 1.89, "least_direct_gap_eV": 2.23, "magnetic_order": "none"}, "structure": {"origin_choice": 2, "cell": {"a": 5.738, "b": 14.782, "c": 25.799}, "sites": [["Cs", "16g", 0.125, 0.125, 0.447], ["Cu", "8a", 0.125, 0.125, 0.125], ["Nb", "8b", 0.125, 0.125, 0.625], ["Se", "32h", 0.1225, 0.2813, 0.9283]], "relaxed_in": "MS2", "starting_structure": "a measured one from the Crystallography Open Database", "before_relaxation": {"space_group": "Fddd", "origin_choice": 2, "cell": {"a": 5.804, "b": 14.486, "c": 25.418}, "sites": [["Cs", "16g", 0.125, 0.125, 0.4469], ["Cu", "8a", 0.125, 0.125, 0.125], ["Nb", "8b", 0.125, 0.125, 0.625], ["Se", "32h", 0.1181, 0.2796, 0.9292]]}}, "measured": ["Measured at 293 K: a = 5.804 Å, b = 14.486 Å and c = 25.418 Å (Rumpf et al., European Journal of Solid State and Inorganic Chemistry 34, 1187, 1997; COD 4030903). The relaxed volume is 2.4% larger. In the measured cell, the relaxed fractional coordinates put every atom within 0.05 Å of its measured place."], "notes_on_the_results": {"notes": ["Relaxed Cs₂CuNbSe₄: space group Fddd, 16 atoms in the primitive cell, 34.19 Å³ per atom, 4.48 g/cm³", "Neighbours: Cs has 8 Se at 3.70 to 3.97 Å. Cu has 4 Se at 2.43 Å and 2 Nb at 2.87 Å [CuSe₄ tetrahedron]. Nb has 4 Se at 2.41 Å and 2 Cu at 2.87 Å [NbSe₄ tetrahedron]. Se has 1 Nb at 2.41 Å, 1 Cu at 2.43 Å (Nb–Se–Cu 73°) and 4 Cs at 3.70 to 3.97 Å.", "Formation energy: −1.025 eV per atom, from bcc Cs (space group Im-3m), fcc Cu (space group Fm-3m), bcc Nb (space group Im-3m) and trigonal Se (space group P3_121).", "Magnetism: no moments survive from a start with parallel spins.", "Band gap (MS2): 1.89 eV, indirect, from a point near k = (0.55, 0.02, 0.03) to Γ. The least direct gap is 2.23 eV, at a point near k = (0.48, 0.02, 0.03). Here k is in the reciprocal axes of the conventional cell."]}, "run_times": {"this_calculation": ["VASP, MS2 single point, 2 runs (16 atoms): 5.7 min (40 k-points) and 9.7 min (15 k-points, spin-polarised, light settings) on 16 vCPUs.", "The learned potential PET-OMat, finite-difference Hessian to precondition DFT's relaxation (16 atoms): 9 s on 4 vCPUs (AMD EPYC).", "VASP, MS2 relaxation (16 atoms, 15 k-points, 3 steps): 16 min on 16 vCPUs (AMD EPYC).", "VASP, MS2 single point with band energies (16 atoms, 20 k-points, bands at 116 k-points): 35 min on 16 vCPUs (AMD EPYC).", "Together these used 18 vCPU-hours."]}}